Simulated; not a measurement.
{"formula": "TiGeO4", "space_group": "P2_1/c", "property": "point defect", "of": {"defect": "interstitial Ge"}, "method": {"name": "DD-RSH-CAM supercell at one k-point, with the atoms held where r²SCAN left them after a search in PBEsol, and corrected for its size", "program": "Our DFT code for the hybrid's energies, with VASP 6.6.1 for the search and the defect's orbitals, our DFT code for the band gap and the permittivities, and pydefect 0.10.1 for the correction", "known_error": "This sort of defect wasn't checked systematically, but donors' levels deeper than 0.1 eV were 0.4 eV from measured ones on average, and anion vacancies' 0.2 eV. Those checks against measurement, and any on this hybrid's levels in the notes, took its energies from VASP, and weren't repeated with our DFT code's, which are used here."}, "notes": ["Charges from +4 to 0 were calculated, in a supercell of 96 atoms whose images lie 10.7 Å apart. There, at one mean-value k-point, away from Γ, VASP relaxed 19 defect structures with PBEsol, and then, with r²SCAN, the best at each charge that the defect held. A relaxation stops, often at its first step in the second functional, once it is predicted to gain under 4 meV more in the first or 8 meV in the second, and that gain is counted. One that runs out of steps may have up to 50 meV left. The size correction (after Kumagai and Oba) uses a static permittivity of 33 to 188 by axis.", "Each charge's spin was chosen at a k-point that splits degenerate levels, and in PBEsol unless another came close there, so a higher one may be the true one. Only its likeliest places were calculated, so a lower one may have been missed. Only the nearest neighbours are listed, so longer bonds may be left out.", "The remaining notes are on the crystal's structure and ground state.", "The gap in r²SCAN is typically 20 to 30% too narrow, by our tests."], "caution": "Some of these results are doubtful; see the notes after them.", "structure": {"cell": {"a": 5.373, "b": 4.492, "c": 5.347, "beta": 113.47}, "sites": [["Ti", "2a", 0, 0, 0], ["Ge", "2d", 0.5, 0, 0.5], ["O", "4e", 0.1603, 0.1864, 0.3554], ["O", "4e", 0.3534, 0.7023, 0.6571]], "relaxed_in": "r²SCAN", "starting_structure": "a calculated one from the Alexandria database"}, "values": {"host_band_gap_eV": 4.22, "stable_charges": null, "transition_levels": [{"charges": "+4/+3", "above_valence_band_eV": 3.33, "below_conduction_band_eV": 0.89}, {"charges": "+3/+2", "above_valence_band_eV": 3.68, "below_conduction_band_eV": 0.55}, {"charges": "+2/+1", "above_valence_band_eV": null, "below_conduction_band_eV": null}, {"charges": "+1/0", "above_valence_band_eV": null, "below_conduction_band_eV": null}]}, "ground_state": {"method": "r²SCAN", "program": "our DFT code", "energy_above_hull_meV_per_atom": 46, "magnetic_order": "none"}, "notes_on_the_results": {"notes": ["VASP then ran DD-RSH-CAM on five of the defect's structures and on the perfect cell, with the atoms held. Those are the states that were stable in r²SCAN or might become so, and the hybrid hasn't tested any other charge. The valence-band top is the perfect cell's highest level, moved by r²SCAN's step from its k-point to the true top, and the gap of 4.2 eV is DD-RSH-CAM's by our DFT code. DD-RSH-CAM's share of exact exchange falls from 100% at short range to 18% at long range, which is the inverse of the crystal's electronic permittivity, and is half way between at 0.3 Å. Where a band edge is made of d levels whose shell isn't full, DD-RSH-CAM's gap can be far too wide: by 1 to 3 eV in the monoxides from MnO to NiO (Liu et al., 2020, J. Phys.: Condens. Matter 32, 015502). In our tests it is 0.7 eV too wide in TiO₂, whose shell is empty, and in LiCoO₂, whose cobalt has no moment, it is 6.5 eV where HSE06 gives 4.2. Our DFT code then ran each of VASP's DD-RSH-CAM supercells again, with its own PAW files, starting from VASP's spins, and sought no other spin. The hybrid's energies and forces, the potentials for its size corrections and the perfect cell's levels are all our DFT code's. VASP's runs give only the shapes and heights of the defect's orbitals, which decide whether a state counts, and the atoms' shares of the spin.", "As the Fermi level rises through the gap, the defect's charge seems to go from +4 to +3, then +2, then +1, then 0. (+4/+3) lies 3.33 eV above the valence-band top and 0.89 eV below the conduction-band bottom. (+3/+2) lies 3.68 eV above the valence-band top and 0.55 eV below the conduction-band bottom. (+2/+1) isn't settled: at a charge of +1, its electron might trap itself in so polar a crystal, and no distortion that would trap it was calculated. (+1/0) isn't settled: at a charge of +1, its electron might trap itself in so polar a crystal, and no distortion that would trap it was calculated. It isn't known whether the defect can turn negative.", "Counting from the valence-band top, the study from r²SCAN's energies, in HSE06's gap of 3.2 eV, has (+4/+3) at 2.94 eV; (+3/+2) unsettled at 3.19 eV; (+2/+1) not settled; (+1/0) not settled. That puts (+4/+3) 0.28 eV below HSE06's conduction-band bottom. That study's energy at a charge of +3 isn't plain r²SCAN's, whose self-interaction tends to spread a carrier. The trapped electron's energy is taken from its orbital, as calculated in the same structure without that carrier. Not all of that study's levels are settled. That study's figures are by VASP.", "At a charge of +2, it has 4 O at 1.77 to 1.95 Å, and one Ge atom has moved 1.1 Å away from it. At a charge of +3, with one unpaired electron and 88% of the atoms' spin on one Ti, it has 6 O at 1.80 to 1.96 Å. At a charge of +4, it has 6 O at 1.78 to 1.96 Å.", "At a charge of +3, DD-RSH-CAM leaves a force of 1.1 eV/Å, net of any in the perfect cell, on an atom, so that state might gain up to some tenths of an eV by relaxing."]}, "run_times": {"this_property": ["Our DFT code, r²SCAN DFPT permittivity and Born charges with their ground state (12 atoms, 120 k-points, further k-points of its own for the field's response): 22 s on 16 vCPUs (AMD EPYC).", "Our DFT code, RPA@r²SCAN dielectric matrix at one q-point with its ground state (12 atoms, 6 k-points, 1,062 empty bands, 150 eV screening cutoff): 11 s on 16 vCPUs (AMD EPYC).", "Our DFT code, DD-RSH-CAM single point (12 atoms, 90 k-points): 22 s on 16 vCPUs (AMD EPYC).", "Our DFT code, DD-RSH-CAM's screened stand-in single point with band energies (12 atoms, 90 k-points, bands at 1 k-point): 53 s on 16 vCPUs (Intel Xeon).", "Our DFT code, r²SCAN single point (12 atoms, 72 k-points): 7 s on 4 vCPUs (Intel Xeon).", "Our DFT code, HSE06 single point with band energies (12 atoms, 90 k-points, bands at 1 k-point): 43 s on 16 vCPUs (Intel Xeon).", "Our DFT code, r²SCAN single point with band energies (12 atoms, 160 k-points, bands at 4 k-points): 13 s on 4 vCPUs (Intel Xeon).", "Our DFT code, r²SCAN DFPT Γ-point phonons, permittivity and Born charges with their ground state (12 atoms, 120 k-points, further k-points of its own for the field's response): 38 s on 16 vCPUs (AMD EPYC).", "Our DFT code, r²SCAN DFPT Γ-point phonons with their ground state (12 atoms, 480 k-points): 62 s on 16 vCPUs (AMD EPYC).", "pydefect, finite-size charge corrections, 32 runs: 2 to 4 s each on 4 vCPUs, summing to 83 s.", "Our DFT code, DD-RSH-CAM single point of a supercell, 6 runs (1 k-point): from 4.0 min (97 atoms) to 39 min (97 atoms, spin-polarised) on 4 vCPUs (Intel Xeon), summing to 75 min.", "Its runs, timed or not, include those on the perfect crystal, and the semilocal search for the defect's structures."]}}